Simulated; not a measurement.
{"formula": "Pd6ZnAl3", "space_group": "P2_1/m", "property": "orbital make-up of the electronic states", "method": {"name": "r²SCAN, with Löwdin's projections of the states", "program": "our DFT code", "known_error": "In our tests on 61 crystals, our DFT code and VASP agreed within 0.05 eV on a centre and 1 point on a share nine times in ten, but another choice of orbitals often changes a share by 10 to 60% of itself, and typically moves a centre by 0.1 eV, or by 0.3 for an early metal's d and 0.7 for a metal's p."}, "notes": ["Our DFT code projects the states on free atoms' orbitals, made orthogonal by Löwdin's method, and our own script averages over energy, so counts and shares are approximate.", "A shell's centre is the mean energy of the middle 80% of its filled states, over all its element's atoms, and its marks are the means around their 10% and 90% points. Its count includes its share of the bonds, so a formally empty shell has one too.", "In our tests against measurement (in arXiv:1505.05245 and arXiv:2007.11150), r²SCAN put the d states of Zn and Cd 1.6 to 3.2 eV too high.", "Energies are from the Fermi level, and states are counted down to −12 eV, or −17 for Zn 3d and Al 3p. A shell may have gaps between its marks, so its centre is a mean and needn't be a level. Weight in a distant band can pull a mark far out, and the centre too.", "Densities of states are of both spins, and are converged to about 5%, except beside narrow peaks and in dips. Those at the Fermi level are averaged over about 0.1 eV, so beside a steep edge they take in its tail.", "The rest of the states lies in shells that aren't named, such as most elements' outer s, or in no orbital, as between the atoms. Most metals' empty p shells aren't projected on, so their neighbours' counts and shares take in part of that weight."], "values": {"filled_shells": {"Pd 4d": {"electrons_per_atom": 9.4, "centre_eV": -3.5, "lower_mark_eV": -5.5, "upper_mark_eV": -1.6}, "Zn 3d": {"electrons_per_atom": 10.0, "centre_eV": -7.52, "lower_mark_eV": -7.7, "upper_mark_eV": -6.5}, "Al 3p": {"electrons_per_atom": 2.1, "centre_eV": -4.15, "lower_mark_eV": -7.4, "upper_mark_eV": -0.7}}, "states_at_the_fermi_level_per_eV_per_atom": 0.3, "mean_states_per_eV_per_atom_in_ranges_from_the_fermi_level": {"−1.5 to 0 eV": 0.43, "−0.3 to 0 eV": 0.3, "0 to 0.3 eV": 0.34, "0 to 1.5 eV": 0.3}, "shares_at_the_fermi_level_percent": {"Pd 4d": 42, "Al 3p": 32, "the rest": 25}, "states_at_the_fermi_level_per_eV_per_atom_of_its_element": {"Pd 4d": 0.21, "Zn 3d": 0.007, "Al 3p": 0.33}}, "structure": {"cell": {"a": 7.285, "b": 4.398, "c": 9.522, "beta": 110.54}, "sites": [["Pd", "2e", 0.0306, 0.25, 0.4186], ["Pd", "2e", 0.2435, 0.25, 0.0027], ["Pd", "2e", 0.3536, 0.25, 0.326], ["Pd", "2e", 0.4119, 0.25, 0.6277], ["Pd", "2e", 0.6591, 0.25, 0.1971], ["Pd", "2e", 0.844, 0.25, 0.8186], ["Zn", "2e", 0.5459, 0.25, 0.9103], ["Al", "2e", 0.1278, 0.25, 0.7158], ["Al", "2e", 0.7156, 0.25, 0.5161], ["Al", "2e", 0.9653, 0.25, 0.117]], "relaxed_in": "r²SCAN", "starting_structure": "a calculated one from the Alexandria database"}, "ground_state": {"method": "r²SCAN", "program": "our DFT code", "energy_above_hull_meV_per_atom": 52, "magnetic_order": "none"}, "notes_on_the_results": {"notes": ["Within 1.5 eV of the Fermi level the density of states, per eV and atom and averaged over about 0.1 eV, is highest (0.78) at −1.35 eV. Within 1.5 eV of the Fermi level it is lowest (0.27) at +1.05 eV."]}, "run_times": {"this_property": ["Our DFT code, r²SCAN single point with density of states (20 atoms, 160 k-points, 1,200-point k-mesh for the density of states): 2.4 min on 16 vCPUs (Intel Xeon)."]}}